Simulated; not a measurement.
{"formula": "Ba3GeO5", "space_group": "I4/mcm", "property": "quasiparticle band gap", "method": {"name": "G₀W₀ from r²SCAN, without phonons or spin–orbit coupling, but for the values that name the coupling", "program": "dft", "known_error": "In our tests on 25 oxides such as SnO₂, CaO and LaAlO₃, G₀W₀ from r²SCAN missed 12 measured band gaps by 0.4 eV on average, either way, and lay 0.3 above 13 edges of absorption."}, "notes": ["For the gap with spin–orbit coupling, each band edge is moved as the coupling moves it in r²SCAN.", "Excitons absorb light below this gap: by some tens of meV in a covalent semiconductor, by up to several tenths of an eV in an oxide, and by 1 to 4 eV where molecular ions or separate groups, such as NO₂⁻ or VO₄³⁻, hold them.", "The DFT code gives the quasiparticle levels, and our own scripts extrapolate them in plane waves and k-points and interpolate them onto a denser mesh of k-points.", "Coordinates of k are in the reciprocal axes of the conventional cell."], "caution": "Some of these results are doubtful; see the notes after them.", "values": {"band_gap_eV": 5.2, "gap_type": "direct, or nearly so", "valence_top_at": "Γ", "conduction_bottom_at": "Γ", "least_direct_gap_eV": 5.2, "numerical_error_eV": 0.07, "quasiparticle_weight_at_valence_top": 0.76, "quasiparticle_weight_at_conduction_bottom": 0.84, "gap_between_the_same_states_in_r²SCAN_eV": 3.64, "gap_between_the_same_states_with_bare_exchange_eV": 12.8, "band_gap_with_spin_orbit_eV": 5.18, "least_direct_gap_with_spin_orbit_eV": 5.18}, "structure": {"cell": {"a": 7.319, "c": 11.636}, "sites": [["Ba", "4a", 0, 0, 0.25], ["Ba", "8h", 0.1818, 0.6818, 0], ["Ge", "4b", 0, 0.5, 0.25], ["O", "4c", 0, 0, 0], ["O", "16l", 0.1348, 0.6348, 0.3424]], "relaxed_in": "r²SCAN", "starting_structure": "a calculated one from the Materials Project"}, "ground_state": {"method": "r²SCAN", "program": "dft", "energy_above_hull_meV_per_atom": 0, "band_gap_eV": 3.64, "magnetic_order": "none"}, "notes_on_the_results": {"notes": ["Other k-points, in another valley or along a flat band, lie so near an edge in energy that whether the gap is direct is too close to tell. Taken at face value, the valence band is 0.02 eV lower at the zone-boundary point k = (0, 0, 1) than at Γ.", "On 16 k-points, with the screening and the empty bands cut off at 100 eV, G₀W₀'s gap is an unconverged 4.86 eV. Extrapolating the mesh, from 8 and 16 points, changes that by −0.01 eV. Extrapolating the basis, by runs with harder PAW files and cutoffs of up to 260 eV on a coarser mesh, and by a remainder that is fitted to higher cutoffs in small cells, changes it by +0.35 eV. The numerical error is about ±0.07 eV, mostly from the basis.", "Spin–orbit coupling changes r²SCAN's gap by under 0.02 eV."]}, "run_times": {"this_property": ["G₀W₀@r²SCAN quasiparticle energies with their ground state, 5 runs (18 atoms): from 19 s (4 k-points, 782 bands, 100 eV screening cutoff) to 1.8 min (4 k-points, 1,574 bands, 165 eV screening cutoff) on 4 vCPUs (AMD EPYC), summing to 4.0 min.", "G₀W₀@r²SCAN quasiparticle energies with their ground state (18 atoms, 4 k-points, 3,041 bands, 260 eV screening cutoff): 2.3 min on 16 vCPUs (AMD EPYC).", "r²SCAN single point with band energies (18 atoms, 32 k-points, bands at 2 k-points): 11 s on 4 vCPUs (Intel Xeon).", "r²SCAN+SOC single point with band energies (18 atoms, 32 k-points, with a search for the band edges over many further k-points): 19 s on 16 vCPUs (AMD EPYC).", "Together these used 59 vCPU-minutes."]}}